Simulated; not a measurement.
{"formula": "Ca4RhN", "space_group": "C2/c", "property": "relaxed structure and formation energy", "method": {"name": "r²SCAN", "program": "dft", "known_error": "On alloys and other crystals with few anions or none in our tests, it missed measured formation enthalpies by 0.05 eV per atom and volumes by 1.5% on average. Its competing phases and elements may have used any of our builds. Put on one zero, their energies agreed within 0.13 meV per atom in nine of ten, but about one magnetic run in fifty ended in another state."}, "notes": ["A learned potential took the relaxation's first steps, and DFT finished it. No distortion of lower symmetry was looked for, except any that an order of spins or orbitals brings, so the crystal may be unstable against one.", "The hull is built from a list of measured and predicted phases of these elements, in the same method. Most of those were relaxed by a learned potential and then loosely by DFT, which in a few left the potential's cell as it was.", "In our tests the cohesive energies of 22 transition metals missed by 0.4 eV per atom on average, and a compound carries its elements' errors in proportion.", "The states at the Fermi level are averaged over about 0.1 eV.", "A label such as Ca1 counts that element's sites, in the structure's order.", "The formation energy is relative to fcc Ca, fcc Rh and N₂ molecules.", "Our list of phases has no other structure of this formula, so none was compared."], "structure": {"cell": {"a": 8.322, "b": 13.917, "c": 6.259, "beta": 126.74}, "sites": [["Ca", "8f", 0.1451, 0.1966, 0.1502], ["Ca", "8f", 0.2404, 0.035, 0.7155], ["Rh", "4e", 0, 0.6365, 0.25], ["N", "4e", 0, 0.0721, 0.25]], "relaxed_in": "r²SCAN", "before_relaxation": {"source": "a calculated one from the Alexandria database", "space_group": "C2/c", "cell": {"a": 8.42, "b": 13.991, "c": 6.297, "beta": 127.07}, "sites": [["Ca", "8f", 0.1436, 0.1975, 0.1485], ["Ca", "8f", 0.241, 0.0355, 0.7142], ["Rh", "4e", 0, 0.6349, 0.25], ["N", "4e", 0, 0.074, 0.25]]}}, "values": {"formation_energy_eV_per_atom": -0.52, "energy_above_hull_meV_per_atom": 102, "cohesive_energy_eV_per_atom": 3.61, "band_gap_eV": 0.0, "states_at_fermi_level_per_eV_per_atom": 0.41, "unenhanced_sommerfeld_coefficient_mJ_per_K2_per_mol_of_atoms": 0.97, "density_g_per_cm3": 3.17, "volume_Å3_per_atom": 24.2, "magnetic_order": "none", "dimensions_of_bonding": 3, "is_polar": false, "nearest_neighbours_Å": {"Ca–N": 2.4, "Ca–Rh": 2.76}, "neighbours": {"Ca1": "1 N at 2.40 Å and 2 Rh at 2.76 and 3.08 Å", "Ca2": "2 N at 2.40 and 2.60 Å (96° apart) and 2 Rh at 3.03 and 3.14 Å", "Rh": "8 Ca at 2.76 to 3.14 Å", "N": "6 Ca (4 at 2.40 and 2 at 2.60 Å)"}, "shortest_distances_of_other_pairs_Å": {"Ca–Ca": 3.28}, "lowest_mixture_of_other_formulas": [{"formula": "Ca2N", "space_group": "R-3m", "share_of_atoms": 0.5, "formation_energy_eV_per_atom": -0.897, "structure_is_from": "the Materials Project"}, {"formula": "Ca5Rh2", "space_group": "C2/c", "share_of_atoms": 0.438, "formation_energy_eV_per_atom": -0.333, "structure_is_from": "Alexandria"}, {"formula": "CaRh2", "space_group": "P6_3/mmc", "share_of_atoms": 0.062, "formation_energy_eV_per_atom": -0.448, "structure_is_by_analogy": true}], "energy_above_that_mixture_meV_per_atom": 102}, "notes_on_the_results": {"notes": ["No moments survive from a start with parallel spins."]}, "run_times": {"relaxation_and_ground_state": ["The learned potential PET-MAD, first guess at the structure, which DFT may not use (12 atoms): 12 s on 4 vCPUs (AMD EPYC).", "r²SCAN single point, 2 runs (12 atoms): 12 s (128 k-points, light settings) and 28 s (36 k-points, spin-polarised) on 4 vCPUs (AMD EPYC).", "r²SCAN single point, 2 runs (12 atoms): 12 s (300 k-points) and 13 s (128 k-points, spin-polarised, light settings) on 16 vCPUs (AMD EPYC).", "r²SCAN relaxation (12 atoms, 144 k-points, 5 steps): 18 s on 16 vCPUs (AMD EPYC).", "r²SCAN single point with band energies (12 atoms, 175 k-points, bands at 215 k-points): 18 s on 16 vCPUs (AMD EPYC).", "Together these used 20 vCPU-minutes."]}}